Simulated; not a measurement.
{"material": "amorphous C₆₉Si₁₆N₁₅ at 3.260 g/cm³", "family": "covalent amorphous films", "design": {"base": "C", "second": "Si", "second_percent": 16, "third": "N", "third_percent": 15, "fourth": null, "fourth_percent": 0, "packing": 102}, "nominal_atomic_percent": {"C": 69.0, "N": 15.0, "Si": 16.0}, "method": "One cell of this glass, which learned potentials quenched from the melt and DFT then relaxed. One cell's values scatter about the glass's. Springs hindered gas molecules from forming while it was hot, and where there is Si they also hinder any O from bonding to C or H. The density is an input. So fast a quench leaves far more dangling bonds than a real film has, and the composition may really crystallise or unmix. VASP then calculated the cells in r²SCAN+rVV10 at one k-point, without spin. A cell counts as relaxed if no force is over 0.15 eV/Å. A learned potential proposes how the ions follow a strain or a field, and directions in which it slides are pinned. That can leave one cell's modulus a fifth too high. The moduli are Voigt's averages, an upper bound. Neighbours are counted within 0.4 Å of the sum of their covalent radii but not across four-membered rings, and their means are over the atoms other than hydrogen. The mean bond length averages each kind of bond's median, and leaves out bonds to hydrogen. The formation energy is from the elements' crystals and molecules, whose runs had their own cutoff and k-meshes, with no correction. The electrons' responses are plain r²SCAN's. The spectrum is of independent electrons on a finer mesh, with the empty bands raised by HSE06's shift. The index is at 633 nm, from ε∞ in a finite field, with that spectrum's dispersion. A defect's absorption can pull a cell's index below √ε∞.", "check_against_measurements": {"summary": "Against measurements on deposited films, at their measured densities, this method's mean error, and its root-mean-square error in a change, were: Young's modulus 15% high and 31% (9 cases, and 4 with no value); index 31% high and 76% (10 cases, and 7 with no value); dielectric constant κ 4% low and 23% (13 cases, and 1 with no value). Over amorphous materials of all sorts, they were 1% high and 2% for 50 bond lengths, and 1% high and 13% for 53 coordination numbers. The index did no better than predicting no change. No formation energy or thermal conductivity was compared.", "properties": {"Young's modulus": {"bar": "missed, with an error in a change of 31%, against a bar of 22% and 143% for predicting no change", "least_change_taken_as_resolved": "37%"}, "dielectric constant κ": {"bar": "missed, with an error in a change of 23%, against a bar of 15% and 40% for predicting no change", "least_change_taken_as_resolved": "27%"}, "mean bond length": {"bar": "missed, with an error in a change of 2.7% among films, against a bar of 2% and 22% for predicting no change", "least_change_taken_as_resolved": "4%"}, "mean coordination number": {"bar": "missed, with an error in a change of 13% (15% among films), against a bar of 10% and 69% for predicting no change", "least_change_taken_as_resolved": "17%"}}, "failed": {"refractive index": "an error in a change of 76%, against a bar of 3.5% and 18% for predicting no change"}}, "caution": "Some of these results are doubtful; see the notes after them.", "atoms_in_the_cell": {"C": 67, "N": 14, "Si": 16}, "density_g_per_cm3": 3.26, "youngs_modulus_gpa": 494.149, "mean_coordination": 3.753, "mean_bond_length_angstrom": 1.625, "formation_energy_ev_per_atom": 0.289, "pressure_gpa": 15.784, "bulk_modulus_gpa": 299.343, "shear_modulus_gpa": 201.715, "failures": [], "structure_from_the_learned_potential": {"cubic_cell_side_angstrom": 9.04, "positions_angstrom": {"C": [[7.137, 4.797, 2.377], [4.209, 1.863, 2.836], [6.35, 7.968, 8.262], [6.074, 7.944, 5.777], [3.48, 2.988, 4.96], [7.501, 2.967, 5.664], [6.433, 5.804, 6.801], [4.157, 2.984, 3.774], [2.996, 4.188, 5.67], [0.513, 5.367, 5.243], [7.477, 2.708, 1.357], [6.013, 4.519, 3.395], [6.042, 3.544, 7.952], [5.54, 8.741, 0.305], [8.81, 2.908, 4.899], [7.151, 3.991, 1.116], [4.265, 4.694, 6.414], [6.295, 8.23, 3.246], [4.864, 7.019, 5.539], [7.101, 4.52, 7.437], [6.301, 8.825, 4.591], [2.929, 1.807, 7.209], [4.566, 3.755, 1.641], [7.0, 0.216, 0.933], [7.283, 1.642, 0.328], [7.061, 6.232, 2.235], [7.211, 0.169, 2.474], [7.035, 1.422, 3.207], [8.616, 1.128, 7.404], [7.525, 7.914, 0.29], [4.602, 1.964, 0.076], [0.633, 1.589, 6.611], [5.116, 1.999, 6.307], [5.77, 6.596, 7.918], [7.222, 6.776, 5.953], [5.347, 5.488, 5.69], [6.482, 1.201, 4.462], [6.732, 6.79, 1.015], [8.754, 3.228, 3.431], [4.8, 3.996, 3.028], [6.672, 4.553, 8.908], [6.11, 2.103, 8.475], [3.685, 0.707, 3.275], [3.614, 1.744, 5.735], [1.56, 1.21, 4.142], [1.588, 2.464, 7.27], [6.339, 2.182, 5.461], [8.522, 4.689, 2.999], [8.693, 5.731, 4.097], [8.033, 3.833, 6.588], [7.721, 0.332, 6.752], [1.678, 3.884, 6.653], [4.751, 3.469, 7.225], [0.313, 4.049, 5.878], [0.453, 1.553, 5.161], [3.805, 2.719, 8.068], [7.287, 6.164, 4.563], [3.038, 0.64, 4.649], [7.79, 2.43, 2.708], [4.576, 0.55, 8.63], [0.935, 0.18, 3.046], [6.217, 5.141, 4.569], [6.396, 8.88, 7.065], [4.441, 2.415, 1.484], [5.973, 5.838, 0.131], [5.525, 1.051, 7.448], [6.91, 6.927, 3.362]], "N": [[2.885, 7.802, 6.908], [8.549, 1.696, 8.663], [3.12, 5.746, 8.655], [0.554, 6.499, 7.886], [1.767, 2.159, 1.387], [0.504, 8.017, 5.29], [0.836, 4.325, 0.312], [8.565, 8.819, 3.129], [4.137, 6.45, 1.958], [2.066, 4.459, 2.906], [2.399, 6.887, 4.042], [3.376, 8.808, 2.228], [1.102, 6.787, 1.697], [1.596, 8.812, 0.061]], "Si": [[8.305, 0.134, 5.048], [2.729, 7.166, 2.387], [1.55, 2.774, 3.0], [4.313, 5.287, 0.738], [0.0, 6.809, 6.32], [1.638, 5.148, 8.097], [1.872, 0.506, 1.55], [0.555, 7.432, 3.654], [4.006, 6.451, 7.285], [0.388, 7.568, 0.144], [0.849, 5.055, 1.833], [5.152, 7.801, 1.799], [2.88, 0.084, 7.951], [3.255, 7.898, 5.254], [2.149, 5.227, 4.44], [0.917, 2.657, 9.026]]}}, "structure_relaxed_by_dft": {"cubic_cell_side_angstrom": 9.04, "positions_angstrom": {"C": [[7.166, 4.802, 2.366], [4.251, 1.857, 2.859], [6.34, 7.972, 8.258], [6.078, 7.948, 5.795], [3.479, 2.996, 4.963], [7.502, 3.002, 5.644], [6.423, 5.8, 6.798], [4.172, 2.996, 3.792], [3.0, 4.197, 5.692], [0.515, 5.369, 5.241], [7.482, 2.699, 1.346], [6.05, 4.499, 3.371], [6.05, 3.531, 7.952], [5.521, 8.738, 0.301], [8.815, 2.923, 4.891], [7.179, 3.987, 1.109], [4.264, 4.682, 6.423], [6.288, 8.228, 3.226], [4.857, 7.004, 5.56], [7.098, 4.525, 7.443], [6.265, 8.814, 4.586], [2.912, 1.804, 7.188], [4.562, 3.738, 1.633], [6.984, 0.209, 0.93], [7.289, 1.627, 0.323], [7.06, 6.231, 2.227], [7.182, 0.168, 2.462], [6.989, 1.436, 3.189], [8.608, 1.156, 7.401], [7.517, 7.928, 0.282], [4.612, 1.961, 0.083], [0.6, 1.627, 6.597], [5.104, 2.036, 6.341], [5.767, 6.597, 7.922], [7.215, 6.783, 5.953], [5.349, 5.47, 5.69], [6.498, 1.173, 4.482], [6.707, 6.798, 1.018], [8.755, 3.229, 3.421], [4.843, 3.981, 3.009], [6.674, 4.548, 8.901], [6.121, 2.092, 8.48], [3.697, 0.715, 3.29], [3.606, 1.746, 5.74], [1.561, 1.208, 4.139], [1.582, 2.479, 7.255], [6.375, 2.144, 5.509], [8.533, 4.69, 3.003], [8.701, 5.735, 4.093], [8.035, 3.851, 6.576], [7.668, 0.418, 6.718], [1.68, 3.892, 6.645], [4.761, 3.426, 7.199], [0.331, 4.057, 5.875], [0.447, 1.568, 5.132], [3.764, 2.749, 8.115], [7.298, 6.167, 4.56], [3.038, 0.66, 4.651], [7.774, 2.434, 2.71], [4.567, 0.554, 8.628], [0.943, 0.167, 3.048], [6.221, 5.146, 4.565], [6.368, 8.881, 7.056], [4.457, 2.401, 1.49], [5.977, 5.83, 0.126], [5.499, 1.042, 7.455], [6.905, 6.922, 3.357]], "N": [[2.899, 7.794, 6.895], [8.575, 1.668, 8.687], [3.109, 5.784, 8.67], [0.558, 6.486, 7.896], [1.788, 2.145, 1.393], [0.482, 8.025, 5.315], [0.839, 4.313, 0.323], [8.557, 8.814, 3.129], [4.125, 6.43, 1.975], [2.074, 4.45, 2.918], [2.392, 6.899, 4.045], [3.385, 8.812, 2.243], [1.116, 6.785, 1.69], [1.611, 8.795, 0.062]], "Si": [[8.314, 0.16, 5.025], [2.725, 7.178, 2.393], [1.576, 2.765, 2.995], [4.304, 5.277, 0.732], [0.006, 6.791, 6.329], [1.646, 5.138, 8.109], [1.887, 0.491, 1.548], [0.541, 7.437, 3.674], [4.009, 6.451, 7.296], [0.389, 7.563, 0.153], [0.853, 5.059, 1.834], [5.16, 7.774, 1.775], [2.879, 0.082, 7.945], [3.253, 7.905, 5.236], [2.152, 5.236, 4.452], [0.952, 2.647, 9.03]]}}, "notes_on_the_results": {"known_limit": "A later test found that the cells of amorphous C₆₉Si₁₆N₁₅ at 3.260 g/cm³ (a packing of 102) have partly unmixed. On average, C is 90% of the atoms in a cell's richer half and 43% in the other, where a random mix would give about 77% and 61%. The means over the cells may therefore depend on their size, and needn't be a uniform film's. "}, "run_times": ["melt and quenches on learned NEPs in LAMMPS, and an anneal on PET-MAD-S 1.6, 6 runs (97 to 103 atoms): 6,435 to 7,339 s each on 4 vCPUs (AMD EPYC).", "r²SCAN+rVV10 relaxation in VASP, 4 runs (97 to 103 atoms): 288 to 493 s each on 16 vCPUs (AMD EPYC, Intel Xeon).", "r²SCAN response to a field in VASP (97 atoms): 1,256 s on 16 vCPUs (AMD EPYC).", "r²SCAN+rVV10 force constants in VASP (97 atoms): 952 s on 16 vCPUs (AMD EPYC).", "r²SCAN+rVV10 elastic constants in VASP, 4 runs (97 to 103 atoms): 409 to 2,700 s each on 16 vCPUs (AMD EPYC).", "HSE06 levels in VASP, 2 runs (97 to 103 atoms): 87 to 103 s each on 16 vCPUs (AMD EPYC).", "r²SCAN optical spectrum in VASP, 2 runs (97 to 103 atoms): 253 to 479 s each on 16 vCPUs (AMD EPYC).", "r²SCAN response to a field in VASP, with no result: 48 s on 16 vCPUs (AMD EPYC)."]}